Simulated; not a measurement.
{"formula": "Mg2PN3", "space_group": "Cmc2_1", "property": "core-level shift in X-ray photoemission", "of": {"line": "N 1s", "reference": "TiN, in space group 225"}, "method": {"name": "r²SCAN without spin–orbit coupling, with a core electron taken out of one atom in a supercell of 72 atoms, and the valence electrons relaxed (ΔSCF). Our own script subtracts the reference crystal's result", "program": "VASP 6.6.1, with our DFT code and pydefect 0.10.1 for a charged supercell's images", "known_error": "In our tests on 31 lines of mostly covalent crystals with a gap and no oxygen or halogen, it missed the measured shifts by 0.3 eV on average, usually too high, and by about 0.9 in diamond, AlN and ZnS, while in ionic oxides most shifts were about 1 eV too high."}, "notes": ["The hole leaves the supercell charged. The screening part includes a correction of +0.56 eV for its periodic images, with the electrons' permittivity of 3.9 to 4.0 that our DFT code gives in r²SCAN.", "Counted from the valence band's top, as the known error's measurements of such crystals are too, a shift tells as much of that top as of the atom's charge. Counted from the Fermi level, as most spectra are, the line would lie higher by up to that top's real distance from the conduction band. The top is r²SCAN's, whose error differs between kinds of state, so a small shift between two crystals with unlike tops may be the functional's.", "The sites of N are numbered as the structure lists them, and a value without a site is the mean over its atoms.", "A positive shift is a higher binding energy than the reference's. The initial-state part is from the level's depth in the ground state, and the screening part is positive where the hole is screened less well than in the reference. Satellites, vibrations and surfaces are left out.", "The level's depth is from the crystal's own cell, and the screening part from two runs of the supercell with the same settings, with the hole and without. There the hole's atom is a species of its own, and the others may have softer PAW files.", "The reference was calculated at its measured structure.", "The remaining notes are on the crystal's structure and ground state.", "The gap in r²SCAN is typically 20 to 30% too narrow, by our tests."], "structure": {"cell": {"a": 9.723, "b": 5.653, "c": 4.708}, "sites": [["Mg", "8b", 0.1633, 0.1662, 0], ["P", "4a", 0, 0.338, 0.478], ["N", "4a", 0, 0.3901, 0.1236], ["N", "8b", 0.1405, 0.1968, 0.5498]], "relaxed_in": "r²SCAN", "starting_structure": "a calculated one from the Materials Project"}, "values": {"binding_energy_from_the_valence_band_top_eV": 395.96, "binding_energy_shift_eV": -1.21, "initial_state_part_eV": -2.87, "screening_part_eV": 1.66, "binding_energy_from_the_valence_band_top_by_site_eV": {"N1": 396.61, "N2": 395.63}, "binding_energy_shift_by_site_eV": {"N1": -0.56, "N2": -1.54}, "initial_state_part_by_site_eV": {"N1": -2.33, "N2": -3.14}, "screening_part_by_site_eV": {"N1": 1.77, "N2": 1.6}, "counted_from": "the valence band's top", "reference_counted_from": "the Fermi level"}, "ground_state": {"method": "r²SCAN", "program": "our DFT code", "energy_above_hull_meV_per_atom": 0, "magnetic_order": "none"}, "run_times": {"this_property": ["Our DFT code, r²SCAN DFPT permittivity and Born charges with their ground state (12 atoms, 72 k-points, further k-points of its own for the field's response): 5 s on 16 vCPUs (AMD EPYC).", "pydefect, image-charge correction: 2 s on 4 vCPUs (Intel Xeon).", "Its runs, timed or not, include those on its reference."]}}